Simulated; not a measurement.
{"formula": "SrCaO2", "space_group": "P4/mmm", "property": "relaxed structure and formation energy", "method": {"name": "r²SCAN", "program": "dft", "known_error": "On oxides and halides in our tests, it missed measured formation enthalpies by 0.07 eV per atom and volumes by 1% on average. Its competing phases and elements may have used any of our builds. Put on one zero, their energies agreed within 0.13 meV per atom in nine of ten, but about one magnetic run in fifty ended in another state."}, "notes": ["A learned potential took the relaxation's first steps, and DFT finished it. No distortion of lower symmetry was looked for, except any that an order of spins or orbitals brings, so the crystal may be unstable against one.", "The hull is built from a list of measured and predicted phases of these elements, in the same method. Most of those were relaxed by a learned potential and then loosely by DFT, which in a few left the potential's cell as it was.", "A label such as O1 counts that element's sites, in the structure's order.", "The formation energy is relative to fcc Sr (ferromagnetic in r²SCAN, unlike the real metal; the moments lower that metal by about 8 meV per Sr atom), fcc Ca and O₂ molecules.", "The relaxed crystal is itself among the listed phases, one from the Materials Project.", "The gap in r²SCAN is typically 20 to 30% too narrow, by our tests."], "values": {"formation_energy_eV_per_atom": -3.043, "energy_above_hull_meV_per_atom": 54, "cohesive_energy_eV_per_atom": 5.43, "band_gap_eV": 3.86, "gap_is_direct": true, "least_direct_gap_eV": 3.86, "density_g_per_cm3": 4.25, "volume_Å3_per_atom": 15.59, "magnetic_order": "none", "dimensions_of_bonding": 3, "is_polar": false, "nearest_neighbours_Å": {"Ca–O": 2.5, "Sr–O": 2.5}, "neighbours": {"Sr": "6 O at 2.50 Å [SrO₆ octahedron]", "Ca": "6 O at 2.50 Å [CaO₆ octahedron]", "O1": "2 Sr at 2.50 Å and 4 Ca at 2.50 Å", "O2": "2 Ca at 2.50 Å and 4 Sr at 2.50 Å"}, "shortest_distances_of_other_pairs_Å": {"Sr–Ca": 3.53, "Sr–Sr": 3.53, "Ca–Ca": 3.53}, "lowest_mixture_of_other_formulas": [{"formula": "CaO", "space_group": "Fm-3m", "share_of_atoms": 0.5, "formation_energy_eV_per_atom": -3.219, "structure_is_from": "the Materials Project"}, {"formula": "SrO", "space_group": "Fm-3m", "share_of_atoms": 0.5, "formation_energy_eV_per_atom": -2.976, "structure_is_from": "the Materials Project"}], "energy_above_that_mixture_meV_per_atom": 54}, "structure": {"cell": {"a": 3.534, "c": 4.993}, "sites": [["Sr", "1a", 0, 0, 0], ["Ca", "1d", 0.5, 0.5, 0.5], ["O", "1b", 0, 0, 0.5], ["O", "1c", 0.5, 0.5, 0]], "relaxed_in": "r²SCAN", "before_relaxation": {"source": "a calculated one from the Materials Project", "space_group": "P4/mmm", "cell": {"a": 3.566, "c": 5.04}, "sites": [["Sr", "1a", 0, 0, 0], ["Ca", "1d", 0.5, 0.5, 0.5], ["O", "1b", 0, 0, 0.5], ["O", "1c", 0.5, 0.5, 0]]}}, "notes_on_the_results": {"notes": ["Through its 6 O, Sr shares edges with 4 Sr and 8 Ca, and corners with 6 Sr (Sr–O–Sr 180°). Through its 6 O, Ca shares edges with 8 Sr and 4 Ca, and corners with 6 Ca (Ca–O–Ca 180°).", "Another structure of this formula, one from Alexandria in space group R-3m, lies 26 meV per atom below the crystal. That structure has a formation energy of −3.069 eV per atom and 15.4 Å³ per atom, and is listed with 4 atoms in its primitive cell. On its own mesh of k-points, that structure's gap is 3.9 eV in r²SCAN.", "No moments survive from a start with parallel spins.", "The band gap is direct, at Γ."]}, "run_times": {"relaxation_and_ground_state": ["The learned potential PET-MAD, first guess at the structure, which DFT may not use (4 atoms): 9 s on 4 vCPUs (AMD EPYC).", "r²SCAN single point, 2 runs (4 atoms): 6 s (150 k-points, spin-polarised) and 10 s (576 k-points) on 4 vCPUs.", "r²SCAN relaxation (4 atoms, 150 k-points, 6 steps): 3 s on 4 vCPUs (Intel Xeon 6975P-C).", "r²SCAN single point with band energies, 3 runs (4 atoms, 150 k-points): from 3 s (bands at 13 k-points) to 13 s (bands at 108 k-points) on 4 vCPUs, summing to 22 s.", "Together these used 3.3 vCPU-minutes."]}}